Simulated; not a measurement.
{"formula": "K4NaCl5", "space_group": "R-3m", "property": "effective masses", "method": {"name": "r²SCAN+rVV10 without spin–orbit coupling or phonons, as the bare bands' conductivity masses, averaged over each edge's carriers at 300 K", "program": "The DFT code and BoltzTraP2 26.3.1", "known_error": "We have no test on bands as narrow as its holes', whose masses depend strongly on the functional, and whose real carriers often hop as small polarons, while in our tests the electrons' masses of 12 semiconductors were 8% off HSE06's."}, "notes": ["A carrier's mass is the harmonic mean over directions.", "The distance to the next band is the least at one k-point, among the states within 0.1 eV of the edge.", "A density-of-states mass gives the effective density of states at 300 K, and can lie under the conductivity mass where a band isn't parabolic.", "The remaining notes are on the crystal's structure and ground state.", "The gap of a halide in r²SCAN+rVV10 is typically 25 to 35% too narrow, by our tests."], "caution": "The crystal's structure or ground state is in some doubt; see the notes after the results.", "structure": {"cell": {"a": 4.301, "c": 53.249}, "sites": [["K", "6c", 0, 0, 0.2014], ["K", "6c", 0, 0, 0.3958], ["Na", "3a", 0, 0, 0], ["Cl", "3b", 0, 0, 0.5], ["Cl", "6c", 0, 0, 0.0972], ["Cl", "6c", 0, 0, 0.3056]], "relaxed_in": "r²SCAN+rVV10", "starting_structure": "a calculated one from the Materials Project"}, "values": {"electron_mass_mₑ": 0.45, "electron_masses_by_direction_mₑ": {"in the ab plane": 0.44, "along c": 0.45}, "electron_density_of_states_mass_mₑ": 0.44, "effective_density_of_conduction_states_at_300_K_per_cm3": 7.3e+18, "conduction_bottom_at": "Γ", "distance_to_the_next_conduction_band_eV": 0.45, "hole_mass_mₑ": 10, "hole_masses_by_direction_mₑ": {"in the ab plane": 7.7, "along c": 30}, "hole_density_of_states_mass_mₑ": 8.5, "effective_density_of_valence_states_at_300_K_per_cm3": 6.2e+20, "valence_top_at": "Γ", "distance_to_the_next_valence_band_eV": 0.02}, "ground_state": {"method": "r²SCAN+rVV10", "program": "dft", "energy_above_hull_meV_per_atom": 12, "magnetic_order": "none"}, "notes_on_the_results": {"notes": ["The remaining notes are on the crystal's structure and ground state.", "Learned potentials relaxed some other structures of this formula and put them higher, and DFT didn't calculate them, so one may still be lower."]}, "run_times": {"this_property": ["r²SCAN+rVV10 single point with band energies, 2 runs (10 atoms, 49 k-points): 14 s (bands at 29 k-points) and 15 s (bands at 28 k-points) on 4 vCPUs (Intel Xeon).", "r²SCAN+rVV10 single point with band energies, 4 runs (10 atoms, 49 k-points): from 7 s (bands at 69 k-points) to 17 s (bands at 320 k-points) on 16 vCPUs (Intel Xeon), summing to 46 s.", "BoltzTraP2, band interpolation and Boltzmann transport (10 atoms, 14 bands, 171 irreducible k-points): 15 s on 4 vCPUs (AMD EPYC).", "Together these used 15 vCPU-minutes."]}}